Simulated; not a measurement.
{"formula": "Ag(NH3)Br", "space_group": "P2_1/m", "property": "surface energy and band edges", "of": {"face": "(0 0 1)", "termination": "H, with 2 H at 0.70 Å beneath it as cut"}, "method": {"name": "r²SCAN+rVV10 on a slab, with HSE06 for the band edges that are marked so", "program": "dft", "known_error": "In our tests on ten faces, ionisation energies were on average 0.4 eV off in HSE06 and 0.8 in r²SCAN, and up to 1.1 and 1.7 too low (MgO), and seven faces' affinities 0.3 and 0.4 eV off on average, and up to 0.9 and 1.2; the surface energy is untested."}, "notes": ["Layers, chains or molecules can stay where the learned potential left them, with forces under the limit, so the outer atoms' moves are unsure.", "The cut breaks only hydrogen bonds, 8.4 H···Br (2.62 Å) per nm², for the two new faces together.", "The slab is bare and stoichiometric. A learned potential (PET-OMat) chose its cut and starting positions, from which r²SCAN+rVV10 relaxed it, with its middle held. A reconstruction may have been missed.", "The remaining notes are on the crystal's structure and ground state.", "r²SCAN+rVV10 puts Cu's and Ag's filled d levels too high, so such a compound's gap is typically 0.6 to 1.1 eV too narrow, and can close."], "structure": {"cell": {"a": 4.172, "b": 5.734, "c": 6.741, "beta": 96.37}, "sites": [["Ag", "2e", 0.1591, 0.25, 0.0269], ["N", "2e", 0.9575, 0.25, 0.3127], ["H", "2e", 0.1343, 0.25, 0.4298], ["H", "4f", 0.1835, 0.607, 0.674], ["Br", "2e", 0.5394, 0.25, 0.7561]], "relaxed_in": "r²SCAN+rVV10", "starting_structure": "a measured one from the Crystallography Open Database", "slab": {"atoms": 36, "thickness_A": 20.1, "surface_cell": {"a": 4.17, "b": 5.73, "gamma": 90.0}}}, "values": {"surface_energy_J_per_m2": 0.17, "cleavage_energy_meV_per_A2": 21.2, "ionisation_energy_eV": 5.04, "electron_affinity_eV": 2.36, "ionisation_energy_hse06_eV": 5.64, "electron_affinity_hse06_eV": 2.07, "gap_at_face_eV": 2.67, "tensile_surface_stress_averaged_over_directions_N_per_m": 0.1, "outer_atoms_move_out_from_slab_middle_A": {"H": 0.0}}, "ground_state": {"method": "r²SCAN+rVV10", "program": "dft", "energy_above_hull_meV_per_atom": 64, "magnetic_order": "none"}, "run_times": {"this_property": ["The learned potential PET-OMat, first guess at the structure, which DFT may not use (12 atoms): 8 s on 4 vCPUs (Intel Xeon).", "The learned potential PET-OMat, screening and relaxations of candidate slabs, 3 runs (at most 128 atoms): from 83 s (1 face) to 8.3 min (13 faces) on 16 vCPUs, summing to 11 min.", "r²SCAN+rVV10 relaxation in a fixed cell, 6 runs (cell with vacuum): from 8 s (36 atoms, 12 k-points, 6 steps) to 22 s (60 atoms, 9 k-points, 4 steps) on 16 vCPUs, summing to 92 s.", "r²SCAN+rVV10 single point, 5 runs (cell with vacuum): from 5 s (36 atoms, 20 k-points) to 30 s (60 atoms, 12 k-points) on 16 vCPUs, summing to 64 s.", "r²SCAN+rVV10 single point, 7 runs: from 11 s (12 atoms, 75 k-points) to 33 s (24 atoms, 20 k-points, cell with vacuum) on 4 vCPUs (Intel Xeon), summing to 2.0 min.", "r²SCAN+rVV10 single point with band energies, 3 runs (cell with vacuum): from 11 s (36 atoms, 20 k-points, bands at 33 k-points) to 50 s (60 atoms, 12 k-points, bands at 22 k-points) on 16 vCPUs, summing to 87 s.", "r²SCAN+rVV10 single point with band energies, 2 runs (12 atoms, bands at 1 k-point): 9 s (40 k-points) and 11 s (72 k-points) on 4 vCPUs (Intel Xeon).", "HSE06 single point with band energies (12 atoms, 72 k-points, bands at 1 k-point): 16 s on 16 vCPUs (Intel Xeon).", "HSE06 single point, 3 runs (cell with vacuum): from 10 s (24 atoms, 9 k-points) to 37 s (36 atoms, 6 k-points) on 16 vCPUs, summing to 59 s.", "Together these used 4.6 vCPU-hours.", "These runs were for 3 cuts of its faces together."]}}